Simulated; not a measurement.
{"formula": "CsAgCl2", "space_group": "Cmcm", "property": "point defect", "of": {"defect": "Ag vacancy"}, "method": {"name": "r²SCAN+rVV10 supercell at one k-point, searched from several starting structures in PBEsol, corrected for its size, and set against HSE06's band edges", "program": "VASP 6.6.1, with our DFT code for the band edges and the permittivity, and pydefect 0.10.1 for the correction", "known_error": "This sort of defect wasn't checked systematically, but donors' levels deeper than 0.1 eV were 0.4 eV from measured ones on average, and anion vacancies' 0.6 eV, and localised holes were up to 0.8 eV too deep; formation energies were 0.5 eV off for Schottky and Frenkel pairs, nearly all in halides, and a like calculation of neutral oxygen vacancies was 0.8 eV off."}, "notes": ["Charges from +1 to −1 were calculated, in a supercell of 48 atoms whose images lie 11.2 Å apart. There, at one mean-value k-point, away from Γ, VASP relaxed six defect structures with PBEsol, and then, with r²SCAN+rVV10, the best at each charge that the defect held. A relaxation stops, often at its first step in the second functional, once it is predicted to gain under 4 meV more in the first or 8 meV in the second, and that gain is counted. One that runs out of steps may have up to 50 meV left. The size correction (after Kumagai and Oba) uses a static permittivity of 6.0 to 9.3 by axis.", "The remaining notes are on the crystal's structure and ground state.", "r²SCAN+rVV10 puts Cu's and Ag's filled d levels too high, so such a compound's gap is typically 1 to 2 eV too narrow, and can close."], "caution": "Some of these results are doubtful; see the notes after them.", "values": {"host_band_gap_eV": 3.79, "stable_charges": [0, -1], "further_charges_may_be_stable": true, "transition_levels": [{"charges": "0/-1", "above_valence_band_eV": 1.09, "below_conduction_band_eV": 2.7, "kind": "hole localised at the defect"}], "formation_energy_with_fermi_level_at_valence_band_top_eV": {"0": 0.64, "-1": 1.73}, "formation_energy_with_fermi_level_in_mid_gap_eV": -0.17, "growth_for_these_energies": {"favours_the_defect": "most", "chemical_potentials_from_elements_at_0_K_eV": {"Ag": -0.19}, "in_equilibrium_with": ["Cl₂ gas at 1000 K and 1 bar", "solid CsCl from the Materials Project"]}, "opposite_growth": {"chemical_potentials_from_elements_at_0_K_eV": {"Ag": 0.0}, "in_equilibrium_with": ["elemental Ag"], "adds_to_formation_energy_eV": 0.19}, "unpaired_electrons": {"0": 1, "-1": 0}, "capture_of_a_carrier": {"charge_before": 0, "captures": "electron", "zero_phonon_line_eV": 2.7, "relaxation_energy_eV": 0.75, "mean_phonon_energy_meV": 25, "huang_rhys_factor": 30.6, "classical_barrier_to_nonradiative_capture_eV": 1.27, "emission_peak_if_radiative_eV": 1.95, "emission_width_at_300_K_eV": 0.48}}, "structure": {"cell": {"a": 4.348, "b": 19.109, "c": 5.576}, "sites": [["Cs", "4c", 0, 0.0838, 0.25], ["Ag", "4c", 0, 0.3007, 0.25], ["Cl", "4c", 0, 0.4325, 0.25], ["Cl", "4c", 0, 0.724, 0.25]], "relaxed_in": "r²SCAN+rVV10", "starting_structure": "a measured one from the Crystallography Open Database"}, "ground_state": {"method": "r²SCAN+rVV10", "program": "our DFT code", "energy_above_hull_meV_per_atom": 0, "magnetic_order": "none"}, "notes_on_the_results": {"notes": ["Aligned by the mean electrostatic potential, HSE06's valence-band top lies 0.69 eV below r²SCAN+rVV10's, and its conduction-band bottom 0.35 eV above r²SCAN+rVV10's, whose gap is 2.76 eV with the supercell's settings. Unless it is said below, a deep level stays put while those edges move, so its depth changes by that edge's shift.", "At the level (0/−1) the hole is localised on a single Ag (one with 5 Cl neighbours). Its energy is taken from the orbital that it empties, in the distorted cell with that orbital filled, since r²SCAN would spread it out, and moves with the valence-band top from r²SCAN to HSE06. It isn't known whether the defect can turn positive, since no starting structure put a second hole into the first one's distortion.", "At a charge of −1, its 5 nearest Cl (at first 2.52 to 2.83 Å away) move about 0.1 Å outwards. At a charge of 0 the defect has the localised hole. 57% of its orbital is on one Ag, with 22% in all on two Cl nearby. The Ag's 5 bonds to Cl, of 2.56 to 2.74 Å, shorten by between 0.00 and 0.27 Å. The Ag moves 0.19 Å relative to those neighbours.", "At a charge of 0 the defect can capture an electron from the conduction-band bottom, which frees 2.70 eV. The atoms then move, by 5.0 amu^½ Å in mass-weighted distance, and give 0.75 eV to phonons, so the emission peaks at 1.95 eV. Of that relaxation, 0.29 eV is the correction for the cell's size, mostly for the ions' polarisation beyond it. The motion and its forces are only those within the cell. By the forces that set off that motion, the phonons' mean energy is 25 meV, and so the Huang–Rhys factor is 31. That makes the band 0.32 eV wide at half its height in the cold, and 0.48 eV at 300 K. The two states' parabolas cross 1.3 eV up, which is the classical barrier to capture without light. Any error in HSE06's gap passes into these energies. Stiff modes rule the phonons' mean energy, so the Huang–Rhys factor is a lower bound. In our tests in GaN, this method's emission peaks were 0.15 to 0.9 eV too low.", "By this method a hole also traps itself in the perfect crystal, by 0.44 eV, so no more than the rest of its depth binds it to the defect.", "Cl₂ is taken as no richer than at 1000 K and 1 bar, and all else is at 0 K. With the Fermi level less than 2.07 eV below the conduction-band bottom its energy is below zero, so it would form until it had pushed the Fermi level back.", "HSE06 often makes so wide a gap too narrow, by a few tenths of an eV or, in the widest, by over 2 eV, so levels may lie further from one edge or both than is given, and one just inside the true gap may be missed. The edges' error also passes into the formation energies of charged states, and of those with a shallow or localised carrier."]}, "run_times": {"this_property": ["Our DFT code, r²SCAN single point, 2 runs (8 atoms): 7 s (40 k-points) and 11 s (160 k-points) on 4 vCPUs (AMD EPYC).", "Our DFT code, r²SCAN single point with band energies, 4 runs (8 atoms, 40 k-points): from 6 s (bands at 10 k-points) to 14 s (bands at 76 k-points) on 4 vCPUs (AMD EPYC), summing to 37 s.", "Our DFT code, HSE06 single point with band energies (8 atoms, 48 k-points, bands at 1 k-point): 39 s on 16 vCPUs (Intel Xeon).", "Our DFT code, r²SCAN single point with band energies (8 atoms, 100 k-points, bands at 4 k-points): 12 s on 4 vCPUs (Intel Xeon).", "Our DFT code, r²SCAN DFPT Γ-point phonons, permittivity and Born charges with their ground state (8 atoms, 40 k-points, further k-points of its own for the field's response): 38 s on 16 vCPUs (Intel Xeon).", "pydefect, finite-size charge corrections, 10 runs: 1 to 4 s each on 4 vCPUs, summing to 29 s.", "Its runs, timed or not, include those on the perfect crystal, and any on an element, but not those behind its hull of competing phases."]}}